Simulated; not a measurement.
{"formula": "Ca2In9Ga", "space_group": "P4/mmm", "property": "surface energy and work function", "of": {"face": "(0 0 1)", "terminations": ["InGa, with 2 In at 2.22 Å beneath it as cut", "2 In, with Ca at 2.41 Å beneath it as cut"]}, "method": {"name": "r²SCAN on a slab", "program": "dft", "known_error": "In our r²SCAN tests, work functions were 0.2 eV too low on average and up to 0.7 (37 faces of 16 crystals), and five elements' mean surface energies within 21% of measurement; compounds' are untested."}, "notes": ["The surface stress is rough: in our test on one face of a metal, it went from 0.8 to 1.9 N/m with the mesh and the thickness.", "The cut breaks 18.5 In–Ga (3.21 Å) and 18.5 In–In (3.21 Å) bonds per nm², for the two new faces together.", "The slab's two sides differ, so its energy and stress are their means, and any pair of numbers is in the order of the terminations.", "The slab is bare and stoichiometric. A learned potential (PET-OMat) chose its cut and starting positions, from which r²SCAN relaxed it, with its middle held. A reconstruction may have been missed, and no other thickness was tried."], "structure": {"cell": {"a": 4.655, "c": 14.036}, "sites": [["Ca", "2g", 0, 0, 0.3294], ["In", "1c", 0.5, 0.5, 0], ["In", "2e", 0, 0.5, 0.5], ["In", "2h", 0.5, 0.5, 0.3379], ["In", "4i", 0, 0.5, 0.1579], ["Ga", "1a", 0, 0, 0]], "relaxed_in": "r²SCAN", "starting_structure": "a calculated one from the Alexandria database", "slab": {"atoms": 12, "thickness_A": 14.0, "surface_cell": {"a": 4.66, "b": 4.66, "gamma": 90.0}}}, "values": {"mean_surface_energy_J_per_m2": 0.45, "work_function_eV": [4.12, 4.13], "mean_tensile_surface_stress_averaged_over_directions_N_per_m": 1.3, "outer_atoms_move_out_from_slab_middle_A": [{"In": 0.33, "Ga": -0.39}, {"In": -0.03}]}, "ground_state": {"method": "r²SCAN", "program": "dft", "energy_above_hull_meV_per_atom": 68, "magnetic_order": "none"}, "notes_on_the_results": {"notes": ["Another cut of this face gives 0.48 J/m², as the mean of its two sides.", "Another cut of this face gives 0.44 J/m²."]}, "run_times": {"this_property": ["The learned potential PET-OMat, first guess at the structure, which DFT may not use (12 atoms): 9 s on 4 vCPUs (AMD EPYC).", "The learned potential PET-OMat, screening and relaxations of candidate slabs, 4 runs (at most 112 atoms): from 32 s (1 face) to 3.6 min (13 faces) on 16 vCPUs, summing to 6.0 min.", "r²SCAN relaxation in a fixed cell, 8 runs (cell with vacuum): from 14 s (12 atoms, 64 k-points, 3 steps) to 10 min (72 atoms, 12 k-points, 19 steps) on 16 vCPUs, summing to 18 min.", "r²SCAN single point, 2 runs (12 atoms, 144 k-points, cell with vacuum): 86 to 96 s each on 4 vCPUs (Intel Xeon).", "r²SCAN single point, 11 runs: from 13 s (12 atoms, 672 k-points) to 4.2 min (72 atoms, 24 k-points, cell with vacuum) on 16 vCPUs, summing to 16 min.", "Together these used 11 vCPU-hours.", "These runs were for 8 cuts of its faces together."]}}